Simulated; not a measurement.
{"formula": "C11H12O4", "space_group": "P-1", "property": "spin–orbit splittings at the band edges", "method": {"name": "r²SCAN with spin–orbit coupling", "program": "dft", "known_error": "In our tests on 11 semiconductors with no atom heavier than tellurium, r²SCAN's split-off energies were typically 5% under the measured ones (in Carrier and Wei, arXiv:cond-mat/0403409), while its gaps are usually too narrow, and its spin splittings have had only one test against measurement (Sakano et al., arXiv:1205.3005)."}, "notes": ["The bands, and so the gap, were made self-consistent with spin–orbit coupling, with no atom moved.", "The crystal has an inversion, which with time reversal keeps every level twofold, so no band's spins are split.", "Coordinates of k are in the reciprocal axes of the conventional cell.", "The remaining notes are on the crystal's structure and ground state.", "In a crystal of molecules, the gap in r²SCAN+rVV10 was typically 35 to 45% narrower than by G₀W₀ in our tests."], "values": {"r²SCAN_gap_without_the_coupling_eV": 3.46, "r²SCAN_gap_with_the_coupling_eV": 3.46, "valence_top_at": "zone-boundary point k = (0, 0, 0.5)", "conduction_bottom_at": "Γ", "valence_spin_splitting_meV": 0, "valence_spin_splitting_coefficient_α_eV_Å": 0, "conduction_spin_splitting_meV": 0, "conduction_spin_splitting_coefficient_α_eV_Å": 0}, "structure": {"cell": {"a": 6.976, "b": 8.749, "c": 9.176, "alpha": 110.34, "beta": 102.66, "gamma": 107.22}, "sites": [["C", "2i", 0.0458, 0.4438, 0.1997], ["C", "2i", 0.0623, 0.7967, 0.0875], ["C", "2i", 0.1168, 0.6753, 0.9586], ["C", "2i", 0.2107, 0.4527, 0.7101], ["C", "2i", 0.2307, 0.3271, 0.5632], ["C", "2i", 0.2651, 0.9421, 0.2315], ["C", "2i", 0.3186, 0.674, 0.9886], ["C", "2i", 0.3671, 0.5615, 0.8612], ["C", "2i", 0.3826, 0.8304, 0.6757], ["C", "2i", 0.3892, 0.0966, 0.2], ["C", "2i", 0.4403, 0.8805, 0.2798], ["H", "2i", 0.0303, 0.1436, 0.969], ["H", "2i", 0.0453, 0.2797, 0.8683], ["H", "2i", 0.1239, 0.1901, 0.5291], ["H", "2i", 0.1836, 0.3552, 0.4567], ["H", "2i", 0.2279, 0.9943, 0.3436], ["H", "2i", 0.2589, 0.8036, 0.7296], ["H", "2i", 0.3237, 0.1977, 0.22], ["H", "2i", 0.3446, 0.7106, 0.5639], ["H", "2i", 0.3965, 0.3413, 0.5908], ["H", "2i", 0.3843, 0.0463, 0.0714], ["H", "2i", 0.4107, 0.7977, 0.3446], ["H", "2i", 0.5271, 0.5645, 0.883], ["O", "2i", 0.0098, 0.4482, 0.6799], ["O", "2i", 0.2336, 0.4624, 0.2437], ["O", "2i", 0.3734, 0.9679, 0.6227], ["O", "2i", 0.4819, 0.7777, 0.1341]], "relaxed_in": "r²SCAN+rVV10", "starting_structure": "a measured one from the Crystallography Open Database"}, "ground_state": {"method": "r²SCAN+rVV10", "program": "dft", "energy_above_hull_meV_per_atom": 205, "magnetic_order": "none"}, "notes_on_the_results": {"notes": ["Without the coupling, neither edge is a threefold level that lies clear of the other bands, so no split-off energy is given."]}, "run_times": {"this_property": ["r²SCAN single point, 2 runs (54 atoms): 10 s (36 k-points) and 31 s (96 k-points) on 16 vCPUs (Intel Xeon).", "r²SCAN single point with band energies, 3 runs (54 atoms, 36 k-points): from 11 s (bands at 15 k-points) to 36 s (bands at 92 k-points) on 16 vCPUs (Intel Xeon), summing to 70 s.", "r²SCAN+SOC single point with band energies (54 atoms, 36 k-points, with a search for the band edges over many further k-points): 32 s on 16 vCPUs (Intel Xeon).", "Together these used 38 vCPU-minutes."]}}